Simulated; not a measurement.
{"formula": "MgTa2S4", "space_group": "Imm2", "property": "piezoelectric response", "method": {"name": "r²SCAN, from the Berry phases and stresses of strained cells, the Born charges and the vibrations at Γ, at 0 K", "program": "dft", "known_error": "In our tests of r²SCAN on three crystals like wurtzite, d₃₃ was 2 to 20% from the measured one, and a soft crystal's coefficients, or those whose electrons' and atoms' parts largely cancel, can be much further off."}, "notes": ["The coefficients are the independent ones of one domain, in Voigt's notation, with x along a and y in the plane of a and b. e is for a held strain, and d for a free crystal. Both change sign in the inverted crystal.", "The values leave out spin–orbit coupling.", "The remaining notes are on the crystal's structure and ground state.", "The crystal lies 50 meV per atom above another structure of this formula, one from our own calculations in space group Pnnm."], "caution": "Some of these results are doubtful; see the notes after them.", "structure": {"cell": {"a": 3.345, "b": 13.377, "c": 5.734}, "sites": [["Mg", "2a", 0, 0, 0], ["Ta", "4d", 0, 0.2522, 0.0098], ["S", "4d", 0, 0.1326, 0.677], ["S", "4d", 0, 0.3687, 0.674]], "relaxed_in": "r²SCAN", "starting_structure": "a calculated one, made by putting other elements into a structure from the Materials Project or the Crystallography Open Database and relaxing it with the learned potential PET-OMat"}, "values": {"largest_longitudinal_e_C_per_m2": 0.15, "largest_longitudinal_d_pC_per_N": 3.5, "largest_shear_d_pC_per_N": 9.0, "size_of_hydrostatic_d_pC_per_N": 0.8, "largest_longitudinal_g_mV_m_per_N": 31.1, "largest_thickness_coupling_k2_percent": 0.1, "largest_shear_thickness_coupling_k2_percent": 1.2, "largest_clamped_film_e31f_C_per_m2": 0.28, "largest_harvesting_figure_GPa": 0.75, "e_C_per_m2": {"e15": -0.09, "e24": -0.14, "e31": -0.24, "e32": -0.08, "e33": 0.07}, "d_pC_per_N": {"d15": -1.1, "d24": -9.0, "d31": -1.2, "d32": -0.3, "d33": 0.7}, "elastic_constants_GPa": {"C11": 216, "C12": 42.6, "C13": 53.8, "C22": 184, "C23": 43.9, "C33": 214, "C44": 15.6, "C55": 79.6, "C66": 1.1}}, "ground_state": {"method": "r²SCAN", "program": "dft", "energy_above_hull_meV_per_atom": 50, "magnetic_order": "none"}, "notes_on_the_results": {"notes": ["The longitudinal e is largest in size along (x, y, z) = (0.84, 0.00, 0.54), at −0.15 C/m². Of that, −0.27 comes from the electrons with the atoms held, and +0.12 from the atoms' shifts, to which the vibration at 325 cm⁻¹ (78% S and 22% Ta, by kinetic energy) gives +0.07.", "A plate's most nearly longitudinal thickness vibration has a coupling k² of up to 0.1%, with the plate's normal along (x, y, z) = (0.52, 0.71, 0.48). Along it, the static permittivity with the cell held is 13.4, and the stiffness against stretching is 129 GPa. A shear thickness vibration's k² is up to 1.2%, with the normal along b. Its motion is along (x, y, z) = (0.00, 0.00, 1.00), with an e of 0.14 C/m² in size and a stiffness at zero field of 15.6 GPa. The static permittivity along that normal is 11.4.", "In a film that its substrate holds in the plane, the transverse coefficient e₃₁,f, which is the charge on its faces for a stretch in the plane, is up to 0.28 C/m² in size, with the film's normal along (x, y, z) = (0.00, 0.96, 0.29). With that normal, e₃₁,f is +0.28 C/m² for a stretch along (x, y, z) = (0.00, −0.29, 0.96), against −0.01 for one across that. Of the +0.28, +0.05 comes from the electrons with the atoms held, and +0.23 from the atoms' shifts, to which the vibration at 243 cm⁻¹ (82% Mg and 11% S, by kinetic energy) gives +0.39. The harvesting figure e₃₁,f²/ε is up to 0.75 GPa, with the normal along (x, y, z) = (0.00, 0.96, 0.28), where the film's relative permittivity is 11.7.", "In size, the largest longitudinal d is 3.5 pC/N, along (x, y, z) = (0.00, 0.83, 0.56). The largest voltage coefficient g of a plate with electrodes on its faces, which is d over the free crystal's permittivity, both along its normal, is 31.1 mV m/N, along (x, y, z) = (0.00, 0.85, 0.53). The largest shear coefficient of any cut is 9.0 pC/N in size, with the field along b, and the shear in a plane that contains the field. The hydrostatic coefficient, which is the polarisation that an equal pressure on all sides gives, is 0.8 pC/N in size. For a field along the polar axis, in whichever sense gives the larger result, the least of the three principal strain coefficients is −0.7 pC/N. That is no further from zero than its error of 0.8 pC/N, so its sign isn't settled.", "The remaining notes are on the crystal's structure and ground state.", "In r²SCAN, a gap as narrow as this crystal's is often half the real one, or less."]}, "run_times": {"this_property": ["r²SCAN DFPT Γ-point phonons, permittivity and Born charges with their ground state (7 atoms, 432 k-points, further k-points of its own for the field's response): 45 s on 16 vCPUs (AMD EPYC).", "r²SCAN single point with Berry-phase polarisation, 7 runs (7 atoms, 2,048 k-points): 16 to 28 s each on 16 vCPUs (AMD EPYC), summing to 2.9 min.", "Together these used 58 vCPU-minutes."]}}